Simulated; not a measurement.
{"formula": "Cs2TlIn3F12", "space_group": "R-3m", "property": "electric field gradients and quadrupole couplings", "method": {"name": "r²SCAN", "program": "dft", "known_error": "In our tests on 74 crystals, 83 quadrupole couplings of various elements lay typically 10% from the measured ones, and within 25% four times in five, though small ones can be far off."}, "notes": ["The gradients are for atoms at rest. Vzz is the tensor's principal value of largest size. A coupling is the size of eQVzz/h, for the isotope's tabulated quadrupole moment Q (Stone, IAEA, INDC(NDS)-0833, 2021). A site's number counts its element's sites in the structure's order.", "Spin–orbit coupling is left out, which can move the gradients at and beside Tl and In. In our tests it moved some heavy elements' by next to nothing, and Bi's in Bi₂Se₃ by over half.", "We haven't compared a gradient at Tl with measurement, so the known error doesn't cover it.", "The remaining notes are on the crystal's structure and ground state.", "Without spin–orbit coupling, the gap in r²SCAN of a halide of Tl or Pb is typically about 10% too narrow."], "structure": {"cell": {"a": 7.994, "c": 18.964}, "sites": [["Cs", "6c", 0, 0, 0.3829], ["Tl", "3a", 0, 0, 0], ["In", "9d", 0.5, 0, 0.5], ["F", "18h", 0.1287, 0.8713, 0.1527], ["F", "18h", 0.1476, 0.8524, 0.7279]], "relaxed_in": "r²SCAN", "starting_structure": "a calculated one from the Alexandria database"}, "values": {"sites": {"Cs": {"Vzz_1e21_V_per_m2": -3.05, "asymmetry": 0.0, "isotope": "133Cs", "quadrupole_coupling_size_MHz": 0.253, "highest_NQR_line_MHz": 0.054}, "Tl": {"Vzz_1e21_V_per_m2": 8.59, "asymmetry": 0.0}, "In": {"Vzz_1e21_V_per_m2": -12.9, "asymmetry": 0.2, "Vzz_axis": "towards a neighbouring F", "isotope": "115In", "quadrupole_coupling_size_MHz": 240, "highest_NQR_line_MHz": 39.8}, "F1": {"Vzz_1e21_V_per_m2": 9.43, "asymmetry": 0.37}, "F2": {"Vzz_1e21_V_per_m2": 9.24, "asymmetry": 0.12}}}, "ground_state": {"method": "r²SCAN", "program": "dft", "energy_above_hull_meV_per_atom": 15, "magnetic_order": "none"}, "notes_on_the_results": {"notes": ["By Löwdin's projections, In's p orbital along the axis of Vzz holds 0.34 electrons, and the two across it 0.32 each on average. These counts move charge from anions to cations, so they compare only between sites with like neighbours, and to about 0.03 electron. In our tests an imbalance of under 0.2 electron followed the gradient poorly."]}, "run_times": {"this_property": ["r²SCAN single point with electric field gradients (18 atoms, 5×5×5 k-mesh): 23 s on 4 vCPUs (Intel Xeon).", "r²SCAN single point (18 atoms, 5×5×5 k-mesh): 23 s on 4 vCPUs (Intel Xeon).", "Together these used 3.1 vCPU-minutes."]}}